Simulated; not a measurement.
{"material": "amorphous Hf₀.₆Zr₀.₄O₂ on SiGe₃", "family": "amorphous insulators on silicon, germanium and other cubic channels", "design": {"channel": "SiGe3", "host": "Hf", "guest": "Zr", "share": 0.4, "nitrogen": 0}, "what": "one cell of amorphous Hf₀.₆Zr₀.₄O₂", "formula": "Hf20Zr13O66", "method": "Quenched from the melt with the learned potential PET-MAD, which also gave the vibrations, and relaxed with its cell in r²SCAN (our DFT code). The gap with vibrations is from one snapshot, so its difference from the gap at rest is noisy. A gap is at Γ. It passes over one filled level for every 20 anions, and up to as many empty ones that are spread over fewer than ten atoms. The optical permittivity is from r²SCAN in VASP.", "check_against_measurements": {"summary": "This method failed its check, against internal photoemission from one group on 12 channels and photoemission from seven groups on silicon. Between channels, a change in the insulator's conduction edge over the channel's valence edge was 0.68 eV off (root mean square), where 0.5 was allowed and predicting no change gives 0.70. A change of insulator was 0.69 eV off for electrons, against 0.64, and 0.87 for holes, against 0.92. Without silica, both were about twice as far off as predicting no change. Against internal photoemission, the conduction edges of insulators other than silica lay 0.5 eV too low on silicon, on average, and 0.5 eV too high on germanium. Barriers for holes were 0.7 eV too high on average, and Al₂O₃'s and HfO₂'s on silicon 0.9 to 2.3 eV too high. Nine of the alloy channels weren't compared, SiGe among them. The channel's gap, which the barrier for electrons subtracts, is unchecked, as are the density, the permittivity and the bonds.", "properties": {}}, "caveats": ["By our own rule, a cell is partly crystallised if its cations' strongest Bragg peak is over half a perfect crystal's. Glassy ones have 0.15 to 0.4 of it, and some lie between.", "The hybrid's gaps of these glasses can miss those of real films by about 2 eV either way. Silica's is 9.9 eV against a measured 8.9 (Afanas'ev and Stesmans, 2000)."], "quench_ps": 13.8, "partly_crystallised": false, "density_g_cm3": 7.332, "optical_permittivity_zz": 4.141, "gap_ev": {"r2scan": 4.362, "hse06": 5.455, "dielectric_dependent_pbe0": 6.141, "dielectric_dependent_pbe0_with_vibrations": 6.104}, "cations": {"Hf": {"anions_around": 6.3, "median_bond_angstrom": 2.116}, "Zr": {"anions_around": 6.385, "median_bond_angstrom": 2.124}}, "largest_force_left_ev_angstrom": 0.039, "structure_from_learned_potential": {"lattice_angstrom": [[10.965, 0.0, 0.0], [0.0, 10.965, 0.0], [0.0, 0.0, 10.965]], "sites_fractional": [["O", 0.801, 0.9193, 0.0701], ["Hf", 0.5565, 0.1952, 0.8506], ["Hf", 0.4964, 0.5947, 0.2336], ["Hf", 0.9788, 0.279, 0.9475], ["O", 0.4425, 0.0324, 0.3594], ["O", 0.812, 0.4333, 0.5337], ["O", 0.3609, 0.11, 0.5902], ["Hf", 0.9569, 0.751, 0.6063], ["Hf", 0.9672, 0.0696, 0.7046], ["Zr", 0.9513, 0.4816, 0.186], ["O", 0.4083, 0.1591, 0.9426], ["O", 0.8435, 0.5984, 0.2861], ["Hf", 0.3814, 0.9846, 0.9529], ["Zr", 0.1213, 0.8369, 0.8399], ["O", 0.0811, 0.892, 0.6559], ["O", 0.2232, 0.3856, 0.674], ["O", 0.7609, 0.5119, 0.8281], ["O", 0.3585, 0.967, 0.148], ["Hf", 0.4248, 0.4463, 0.6883], ["O", 0.2593, 0.9525, 0.8075], ["Zr", 0.3878, 0.6338, 0.9486], ["Hf", 0.6351, 0.8029, 0.9783], ["O", 0.5781, 0.6286, 0.9026], ["O", 0.7881, 0.6781, 0.0278], ["O", 0.1, 0.0372, 0.1963], ["O", 0.4486, 0.8079, 0.9319], ["O", 0.8584, 0.4241, 0.0278], ["O", 0.3178, 0.675, 0.1149], ["O", 0.595, 0.7986, 0.6238], ["Hf", 0.803, 0.7584, 0.203], ["O", 0.4255, 0.318, 0.5701], ["O", 0.175, 0.4139, 0.4433], ["Zr", 0.1546, 0.5372, 0.7522], ["O", 0.459, 0.7624, 0.3377], ["O", 0.7038, 0.0743, 0.8745], ["O", 0.6523, 0.2873, 0.4455], ["O", 0.166, 0.7548, 0.3317], ["Hf", 0.2841, 0.091, 0.2694], ["O", 0.621, 0.1884, 0.6712], ["O", 0.5844, 0.572, 0.399], ["O", 0.5412, 0.379, 0.822], ["O", 0.1355, 0.8595, 0.023], ["Zr", 0.5082, 0.1683, 0.4819], ["O", 0.6025, 0.7428, 0.154], ["O", 0.9324, 0.8295, 0.4414], ["O", 0.5637, 0.9639, 0.0498], ["Hf", 0.7187, 0.4478, 0.3752], ["O", 0.6505, 0.0698, 0.2413], ["O", 0.0743, 0.1334, 0.9492], ["Hf", 0.5285, 0.9211, 0.2424], ["O", 0.1293, 0.2179, 0.353], ["O", 0.8704, 0.3469, 0.2938], ["Zr", 0.2349, 0.364, 0.2604], ["O", 0.9141, 0.0421, 0.3366], ["O", 0.8891, 0.1533, 0.0867], ["O", 0.469, 0.5043, 0.0605], ["O", 0.6438, 0.2654, 0.0074], ["O", 0.2899, 0.2323, 0.157], ["O", 0.9681, 0.9487, 0.8616], ["Hf", 0.6771, 0.6547, 0.7294], ["O", 0.7097, 0.8554, 0.3284], ["O", 0.8103, 0.6602, 0.6133], ["O", 0.5507, 0.5672, 0.6392], ["O", 0.3475, 0.8231, 0.5689], ["O", 0.3411, 0.5816, 0.5579], ["Hf", 0.0608, 0.9129, 0.3398], ["Zr", 0.7062, 0.0929, 0.0721], ["Zr", 0.9766, 0.1997, 0.2605], ["Zr", 0.6388, 0.4535, 0.9963], ["O", 0.9944, 0.6864, 0.7907], ["Hf", 0.2559, 0.9668, 0.6089], ["O", 0.0382, 0.4436, 0.8609], ["O", 0.2194, 0.6842, 0.858], ["Hf", 0.2093, 0.5893, 0.4315], ["O", 0.9799, 0.8242, 0.1893], ["Hf", 0.9047, 0.5791, 0.9162], ["O", 0.1212, 0.1312, 0.6315], ["Hf", 0.4788, 0.7079, 0.5149], ["O", 0.198, 0.9939, 0.4251], ["O", 0.3262, 0.5019, 0.8322], ["Hf", 0.9883, 0.9849, 0.0437], ["O", 0.094, 0.6241, 0.5797], ["O", 0.8684, 0.1451, 0.5547], ["O", 0.6481, 0.4741, 0.1915], ["O", 0.7163, 0.8183, 0.8175], ["O", 0.4974, 0.0049, 0.7952], ["O", 0.119, 0.5389, 0.2532], ["Zr", 0.7895, 0.9713, 0.4521], ["O", 0.6284, 0.0179, 0.5217], ["O", 0.8981, 0.2308, 0.7806], ["O", 0.0229, 0.6105, 0.0581], ["Zr", 0.2348, 0.2593, 0.5395], ["Zr", 0.648, 0.9655, 0.71], ["Hf", 0.146, 0.7103, 0.1511], ["O", 0.3477, 0.5117, 0.3062], ["O", 0.06, 0.329, 0.1375], ["O", 0.3496, 0.24, 0.3789], ["O", 0.8417, 0.933, 0.6354], ["Zr", 0.7739, 0.283, 0.6168]]}, "structure_after_r2scan": {"lattice_angstrom": [[11.084, 0.084, -0.141], [0.084, 10.936, 0.232], [-0.141, 0.232, 10.866]], "sites_fractional": [["O", 0.8017, 0.9199, 0.0736], ["Hf", 0.5578, 0.1964, 0.8503], ["Hf", 0.4929, 0.5943, 0.2316], ["Hf", 0.9767, 0.2782, 0.9467], ["O", 0.4484, 0.039, 0.3536], ["O", 0.8134, 0.4345, 0.534], ["O", 0.3626, 0.0998, 0.5862], ["Hf", 0.9505, 0.7535, 0.6068], ["Hf", 0.9686, 0.0681, 0.6934], ["Zr", 0.9523, 0.4791, 0.1869], ["O", 0.403, 0.1638, 0.925], ["O", 0.8461, 0.5933, 0.2869], ["Hf", 0.3787, 0.9895, 0.9521], ["Zr", 0.1182, 0.8363, 0.842], ["O", 0.0787, 0.893, 0.6542], ["O", 0.2227, 0.3878, 0.6783], ["O", 0.7554, 0.5154, 0.8333], ["O", 0.3563, 0.9718, 0.1461], ["Hf", 0.4247, 0.451, 0.6847], ["O", 0.2585, 0.9473, 0.8085], ["Zr", 0.3866, 0.6384, 0.9483], ["Hf", 0.6304, 0.8086, 0.977], ["O", 0.5747, 0.6362, 0.9], ["O", 0.7867, 0.6798, 0.0282], ["O", 0.1001, 0.0356, 0.1976], ["O", 0.4447, 0.8123, 0.9419], ["O", 0.858, 0.4248, 0.0295], ["O", 0.3188, 0.6734, 0.1165], ["O", 0.5917, 0.805, 0.619], ["Hf", 0.8038, 0.7569, 0.2029], ["O", 0.4237, 0.3102, 0.5848], ["O", 0.1731, 0.4091, 0.4433], ["Zr", 0.1528, 0.5363, 0.7559], ["O", 0.4562, 0.7656, 0.3324], ["O", 0.7047, 0.0767, 0.8828], ["O", 0.648, 0.2933, 0.4461], ["O", 0.1694, 0.75, 0.3276], ["Hf", 0.2837, 0.0902, 0.2703], ["O", 0.6232, 0.1829, 0.672], ["O", 0.5857, 0.5719, 0.396], ["O", 0.5447, 0.3821, 0.8207], ["O", 0.136, 0.8634, 0.0243], ["Zr", 0.5074, 0.1725, 0.4833], ["O", 0.605, 0.7431, 0.1534], ["O", 0.9298, 0.8231, 0.4341], ["O", 0.5629, 0.9715, 0.0555], ["Hf", 0.7206, 0.4505, 0.3718], ["O", 0.6676, 0.058, 0.2546], ["O", 0.0765, 0.1357, 0.955], ["Hf", 0.5287, 0.9217, 0.243], ["O", 0.1357, 0.2116, 0.3539], ["O", 0.874, 0.3432, 0.2969], ["Zr", 0.2378, 0.3642, 0.2616], ["O", 0.9188, 0.0403, 0.3381], ["O", 0.8902, 0.1543, 0.0854], ["O", 0.469, 0.5049, 0.059], ["O", 0.6411, 0.2641, 0.0118], ["O", 0.2912, 0.2347, 0.157], ["O", 0.9699, 0.9541, 0.86], ["Hf", 0.672, 0.6606, 0.7294], ["O", 0.7066, 0.8412, 0.3328], ["O", 0.8085, 0.6612, 0.6198], ["O", 0.5517, 0.5698, 0.6362], ["O", 0.3468, 0.8153, 0.5784], ["O", 0.3445, 0.5795, 0.5475], ["Hf", 0.0611, 0.906, 0.3386], ["Zr", 0.7104, 0.0919, 0.077], ["Zr", 0.9818, 0.1984, 0.2623], ["Zr", 0.638, 0.4538, 0.9949], ["O", 0.9935, 0.6905, 0.792], ["Hf", 0.256, 0.9614, 0.6088], ["O", 0.0343, 0.4445, 0.8624], ["O", 0.208, 0.6777, 0.8769], ["Hf", 0.2038, 0.5853, 0.4324], ["O", 0.9818, 0.8213, 0.187], ["Hf", 0.9006, 0.5826, 0.9159], ["O", 0.124, 0.1304, 0.63], ["Hf", 0.477, 0.711, 0.5122], ["O", 0.2, 0.9818, 0.4243], ["O", 0.3316, 0.5156, 0.8221], ["Hf", 0.9895, 0.9859, 0.0436], ["O", 0.0947, 0.6255, 0.5815], ["O", 0.8682, 0.1498, 0.5488], ["O", 0.6487, 0.4738, 0.1897], ["O", 0.7166, 0.8203, 0.8179], ["O", 0.5054, 0.9987, 0.8016], ["O", 0.1199, 0.5372, 0.2522], ["Zr", 0.7816, 0.9708, 0.4357], ["O", 0.6305, 0.0234, 0.517], ["O", 0.8992, 0.2268, 0.7764], ["O", 0.0186, 0.6124, 0.0569], ["Zr", 0.2386, 0.2584, 0.5477], ["Zr", 0.6496, 0.9698, 0.7071], ["Hf", 0.1466, 0.707, 0.1468], ["O", 0.349, 0.5089, 0.3057], ["O", 0.0596, 0.3295, 0.1386], ["O", 0.3497, 0.2442, 0.3831], ["O", 0.8419, 0.9309, 0.6274], ["Zr", 0.7745, 0.2821, 0.6162]]}, "run_times": ["r²SCAN and HSE06 on the channel's crystal in our DFT code (8 atoms): 227 s on 16 vCPUs (AMD EPYC).", "melt, quench and vibrations of the glass with PET-MAD, 6 runs (99 atoms): 1,323 to 3,395 s each on 4 vCPUs (AMD EPYC, Intel Xeon).", "r²SCAN relaxation of the glass in our DFT code, 6 runs (99 atoms): 97 to 280 s each on 16 vCPUs (AMD EPYC, Intel Xeon).", "levels of the glass in our DFT code, once with HSE06 and twice with dielectric-dependent PBE0, 6 runs (99 atoms): 339 to 911 s each on 16 vCPUs (AMD EPYC, Intel Xeon).", "melt and quench of the insulator on the channel with PET-MAD, 10 runs (224 atoms): 622 to 1,335 s each on 16 vCPUs (AMD EPYC, Intel Xeon).", "r²SCAN relaxation of the stack in our DFT code, 10 runs (224 atoms): 238 to 698 s each on 16 vCPUs (AMD EPYC, Intel Xeon)."]}